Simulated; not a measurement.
{"formula": "LaSc5Al3", "space_group": "P6_3/mcm", "property": "optical response and colour of a metal", "method": {"name": "r²SCAN", "program": "dft", "known_error": "In our tests on 21 metals, its reflectance near 633 nm missed the measured one by 4 percentage points in the median, but by 19 to 28 in copper, TiN and AuAl₂, and in an earlier test by 38 in VN."}, "notes": ["The spectrum is that of independent particles, without local fields or spin–orbit coupling. The free electrons' damping isn't calculated, but taken as 0.1 eV. The transitions between bands are smeared by 0.1 eV, and their lifetimes, which would smooth peaks and dips, are left out.", "A reflectance is a flat surface's at normal incidence, and the colour is that of its mirror reflection in daylight. They and ε are means over polarisations. The film is free-standing and has that mean ε, and the sunlight is AM1.5G. The sphere is far smaller than the wavelength, and a value for a range is a mean over photon energy. The dip is the lowest clear local minimum from 390 to 750 nm, and its place is only rough.", "r²SCAN misplaces the f levels of La, so the transitions from or to them are unreliable.", "The lowest plasmon is taken as the first energy at which ε₁ rises through zero with an ε₂ under 2, or under 5 if that zero is sharp. The strongest peak of energy loss can lie far higher. Over 8 eV ε₁ often grazes zero, so the plasmon can be many eV wide, and another zero could have counted. Its energy hasn't been tested against measurement."], "structure": {"cell": {"a": 8.671, "c": 6.268}, "sites": [["La", "2b", 0, 0, 0], ["Sc", "4d", "1/3", "2/3", 0], ["Sc", "6g", 0.3345, 0, 0.25], ["Al", "6g", 0.6545, 0, 0.25]], "relaxed_in": "r²SCAN", "starting_structure": "a calculated one from the Alexandria database"}, "values": {"unscreened_plasma_energy_of_free_electrons_eV": 2.47, "least_unscreened_plasma_energy_over_polarisations_eV": 1.56, "polarisation_of_plasmon_and_onset": "along c", "lowest_plasmon_eV": 13.29, "interband_onset_eV": null, "reflectance_percent": {"450 nm": 50, "550 nm": 48, "633 nm": 50, "650 nm": 51}, "permittivity_at_633_nm": {"ε1": -0.77, "ε2": 16}, "dip_in_reflectance": {"wavelength_nm": 570, "reflectance_percent": 47}, "interband_ε2": {"0.5 eV": 58, "0.75 eV": 41, "1 eV": 36, "1.25 eV": 28, "1.5 eV": 23, "2 eV": 15, "3 eV": 14, "5 eV": 6.2}, "plasmonic_quality_−ε1/ε2_at_633_nm": 0.05, "colour_CIELAB": {"L*": 75, "a*": 1, "b*": -2, "C*": 2}, "sunlight_absorbed_by_an_opaque_piece_percent": 44, "daylight_through_a_10_nm_film_percent": 29, "width_of_hyperbolic_range_eV": 0.0, "absorption_of_a_small_sphere_in_water_um2_per_um3": {"400 to 700 nm": 17, "700 to 1350 nm": 5.8}, "mean_interband_ε2_from_800_to_2500_nm": 35}, "ground_state": {"method": "r²SCAN", "program": "dft", "energy_above_hull_meV_per_atom": 63, "magnetic_order": "none"}, "notes_on_the_results": {"notes": ["The free electrons' plasma energy is 2.47 eV (1.6 across c and 3.7 along c). The plasmon is given for light polarised along c, where the crystal conducts best. That polarisation's ε₁ first rises through zero at 1.95 eV, but with an ε₂ of 10 that is too damped to count as a plasmon. The lowest zero that is sharp, or has little loss, is the plasmon at 13.29 eV.", "Up to 8 eV, the mean ε₂ of the transitions between bands has a local peak of 8.3 at 5.7 eV. For light polarised along c, the ε₂ of the transitions between bands is already over 1 at 0.3 eV, the lowest energy that is looked at, so no onset is given. A clear window, in which it stays under 1 just above the plasmon, is looked for only where the plasmon lies under 5 eV.", "At 633 nm, by axis, ε is −1.3 + 18i across c and 0.20 + 10i along c. Depending on the polarisation, it reflects 54% across c and 42% along c, a contrast of 11 points by the unrounded values.", "Between 0.5 and 5 eV, a small sphere of it in water absorbs with its most prominent peak at 4.40 eV, where its cross-section for each volume is 71 μm² per μm³ and ε is −1.9 + 5.2i for the polarisation that absorbs most. The sphere's plasmon needs ε₁ near −3.5 and a small ε₂.", "From 0.3 eV, the lowest energy that is looked at, to 1.13 eV, ε₁ is negative for one polarisation and positive for another, and that is the widest of several such stretches. But to count as hyperbolic it has to be larger in size than ε₂ in both, and no such range is 0.05 eV wide. Within that stretch it comes nearest at 0.96 eV, where ε is 11 + 36i across c and −14 + 35i along c."]}, "run_times": {"this_property": ["r²SCAN single point with independent-particle optics (18 atoms, 175 k-points, 267 bands, k·p interpolation between the k-points): 3.4 min on 4 vCPUs (AMD EPYC)."]}}